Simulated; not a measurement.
{"formula": "Sr2MnMoO6", "space_group": "I4/m", "property": "effective masses", "method": {"name": "r²SCAN+U without spin–orbit coupling or phonons, as the bare bands' conductivity masses, averaged over each edge's carriers at 300 K", "program": "The DFT code and BoltzTraP2 26.3.1", "known_error": "We have no test on magnets, whose masses depend strongly on the functional and the U."}, "notes": ["A carrier's mass is the harmonic mean over directions.", "The distance to the next band is the least at one k-point, among the states within 0.1 eV of the edge.", "The masses are averaged over magnetic domains.", "The moments are held in their order, which a real crystal may have lost at 300 K. Another order, even of nearly the same energy, can halve or double a heavy mass.", "The magnetic cell is 4 times as large as the crystal's primitive cell. That folds the bands, so the next band can be the same one, brought from another wavevector.", "These masses can depend strongly on the U, and with the same U two codes differed by a quarter in one of our tests. Real carriers in such a crystal may hop as small polarons, which are left out.", "The remaining notes are on the crystal's structure and ground state.", "In our tests on oxides of divalent Mn or Ni, the gap in r²SCAN with a U was mostly too narrow, by up to 1.8 eV.", "r²SCAN+U can choose the wrong magnetic order, or give one to a crystal that really has none."], "caution": "Some of these results are doubtful; see the notes after them.", "values": {"electron_mass_mₑ": 2.7, "electron_masses_by_direction_mₑ": {"in the ab plane": 6.2, "along c": 1.3}, "electron_density_of_states_mass_mₑ": 4.5, "effective_density_of_conduction_states_at_300_K_per_cm3": 2.4e+20, "distance_to_the_next_conduction_band_of_its_spin_eV": 0.0, "hole_mass_mₑ": 1.0, "hole_masses_by_direction_mₑ": {"in the ab plane": 6.0, "along c": 0.39}, "hole_density_of_states_mass_mₑ": 3.8, "effective_density_of_valence_states_at_300_K_per_cm3": 1.9e+20, "distance_to_the_next_valence_band_of_its_spin_eV": 0.0}, "structure": {"cell": {"a": 5.613, "c": 8.129}, "sites": [["Sr", "4d", 0, 0.5, 0.25], ["Mn", "2a", 0, 0, 0], ["Mo", "2b", 0, 0, 0.5], ["O", "4e", 0, 0, 0.2634], ["O", "8h", 0.2132, 0.3144, 0]], "relaxed_in": "r²SCAN+U (U = 1.7 eV on Mn and 2.7 eV on Mo)", "starting_structure": "a calculated one from the Materials Project"}, "ground_state": {"method": "r²SCAN+U", "program": "dft", "energy_above_hull_meV_per_atom": 0, "magnetic_order": "antiferromagnetic"}, "notes_on_the_results": {"notes": ["Two bands of one spin meet at the conduction bottom, to within 5 meV.", "The gap of these bands, 1.05 eV, is well under HSE06's, 1.83, but HSE06 can overstate the gaps of such compounds, so either may be the nearer.", "The remaining notes are on the crystal's structure and ground state.", "The crystal's relaxation began in space group P4/m with 20 atoms in the primitive cell, and ended within 0.03 Å of the higher symmetry of space group I4/m."]}, "run_times": {"this_property": ["r²SCAN+U single point with band energies, 7 runs (40 atoms, 96 k-points, spin-polarised): from 30 s (bands at 1 k-point) to 4.7 min (bands at 254 k-points) on 16 vCPUs, summing to 22 min.", "BoltzTraP2, band interpolation and Boltzmann transport (40 atoms, 24 bands, 740 irreducible k-points): 21 s on 4 vCPUs (AMD EPYC).", "Together these used 5.8 vCPU-hours."]}}